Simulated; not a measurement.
{"material": "amorphous Hf₅₄Ta₂₅La₂₁ oxide", "nominal_atomic_percent": {"Hf": 17.88, "La": 6.95, "O": 66.89, "Ta": 8.28}, "how_its_cells_were_made": "The learned potential PET-MAD-S 1.6 cooled 6 melts of about 101 atoms (starting temperature 4100 to 4400 K) at 89 to 98 K/ps, with its pressure corrected to DFT's, to 45% of their starting temperature, and then to 300 K in a few ps. VASP, in r²SCAN+rVV10 without spin, then relaxed each glass's atoms and volume at 0 K. Springs kept the hot anions from pairing. So fast a quench leaves more disorder than a real glass has, and the composition may really crystallise or unmix.", "cells": 6, "density": {"method": "The volume that VASP's r²SCAN+rVV10 gave after the learned potential's quench.", "known_error": "It was 4% from the measured density (root mean square) in 45 oxide glasses and dense films.", "g_per_cm3": 8.42}, "thermal_conductivity": {"method": "Calculated by the harmonic theory of Allen and Feldman, in r²SCAN+rVV10 without spin, by our plane-wave PAW DFT code. That relaxed each cell's atoms again at its volume, to 0.003 eV/Å, and found its force constants by perturbation theory, at 500 eV and Γ. They were interpolated to 4×4×4 wavevectors, with the long-ranged forces of the Born charges. A mode's diffusivity sums its couplings to the others by the heat flux, and we gave that sum's delta function a Gaussian's standard deviation of 1 to 1.1 meV, which is four spacings of the lower half of the modes. The modes have Bose–Einstein statistics, and the structure is frozen at every temperature. Anharmonicity, the long free paths of sound waves, any electrons' heat and a film's interfaces are left out.", "known_error": "It usually reads low, and it failed its check on films. For about 55 bulk oxide glasses at room temperature, it gave a median 0.8 of the measured value, and 0.65 to 1.1 for eight in ten. About a quarter of those were measured as diffusivities, which we multiplied by our own heat capacities. For 19 oxide and nitride films the median was 0.8 too, but that range was 0.5 to 1.6, and it predicted the changes between one laboratory's films no better than assuming none. In–Zn and In–Ga–Zn oxides read 0.45 to 0.75, and no oxide of Hf or Zr could be checked. Other temperatures are nearly unchecked, and the cold values can be much lower still, as Si₃N₄'s was at 100 K.", "numerical_tests": "In tests on three to fourteen oxide cells each, other k-points, a higher cutoff or HSE06 moved the value at 300 K by under 2%. Twice the atoms moved Al₂O₃'s by 2%, and SiO₂'s by −1 ± 8%. VASP's force constants, with our own sum, agreed within 3% in two cells.", "cautions": ["Some of these results are doubtful; see the notes after them."], "at_300_k_w_per_m_k": 0.784, "its_standard_error_over_the_cells": 0.007, "by_cell_at_300_k_w_per_m_k": {"1": 0.806, "2": 0.8, "3": 0.761, "4": 0.776, "5": 0.792, "6": 0.771}, "thermal_diffusivity_at_300_k_mm2_per_s": 0.328, "by_temperature_w_per_m_k": {"100 K": 0.401, "150 K": 0.544, "200 K": 0.651, "250 K": 0.729, "300 K": 0.784, "400 K": 0.854, "500 K": 0.893, "600 K": 0.917}, "notes_on_the_results": {"cautions": ["In cells 1 and 2, some interpolated modes away from Γ are imaginary, and are left out."]}}, "minimum_thermal_conductivity": {"method": "Cahill and Pohl's formula, for comparison, with the speeds of sound from Voigt's averages of VASP's r²SCAN+rVV10 elastic constants. For those a learned potential proposed how the ions follow a strain.", "known_error": "For about 75 oxides and nitrides, the value at 300 K was a median 1.0 times the measured one, and 0.7 to 1.6 for eight in ten. Such cells' Young's moduli average about a fifth under the measured ones, so the speeds are probably a tenth low.", "longitudinal_and_transverse_speeds_km_per_s": [4.45, 2.28], "at_300_k_w_per_m_k": 0.82, "at_high_temperature_w_per_m_k": 0.89}, "thermodynamics": {"method": "Our harmonic sums over the same r²SCAN+rVV10 modes of our DFT code, at constant volume.", "known_error": "They weren't checked against measurements. They leave out anharmonicity, expansion, the glass transition and the configurational entropy.", "heat_capacity_j_per_g_k": {"100 K": 0.127, "150 K": 0.184, "200 K": 0.228, "250 K": 0.26, "300 K": 0.284, "400 K": 0.315, "500 K": 0.332, "600 K": 0.343}, "vibrational_entropy_at_300_k_j_per_k_and_mole_of_atoms": 21.4, "zero_point_energy_mev_per_atom": 65.7}, "vibrations": {"method": "Our sums over the same harmonic r²SCAN+rVV10 modes and Allen–Feldman diffusivities of our DFT code, with the cells pooled. A participation ratio is 1 where all atoms share a mode's energy equally.", "known_error": "They weren't checked against measurements. In four cells of various glasses, VASP's wavenumbers agreed within about 5 cm⁻¹ (root mean square). So small a cell describes the lowest band poorly, and overstates a localised mode's participation ratio.", "columns": ["per cent of the modes", "their mean diffusivity in mm²/s", "per cent of the conductivity at 300 K", "their mean participation ratio at Γ", "per cent of the infrared intensity at Γ, by the Born charges of every cell"], "by_wavenumber_per_cm": {"0 to 50": [2.5, 0.726, 7.1, 0.17, 0.2], "50 to 100": [9.3, 0.439, 16.0, 0.25, 1.1], "100 to 150": [10.7, 0.377, 15.6, 0.28, 2.3], "150 to 200": [9.6, 0.306, 11.0, 0.34, 4.0], "200 to 250": [8.3, 0.233, 7.0, 0.36, 6.1], "250 to 300": [7.0, 0.272, 6.5, 0.35, 11.7], "300 to 350": [6.7, 0.305, 6.7, 0.34, 15.0], "350 to 400": [6.8, 0.318, 6.6, 0.32, 11.1], "400 to 450": [6.5, 0.303, 5.6, 0.32, 10.0], "450 to 500": [6.2, 0.282, 4.5, 0.28, 8.5], "500 to 550": [5.7, 0.279, 3.8, 0.26, 8.2], "550 to 600": [4.9, 0.293, 3.2, 0.25, 6.5], "600 to 650": [4.1, 0.292, 2.4, 0.24, 5.3], "650 to 700": [3.1, 0.295, 1.6, 0.23, 3.6], "700 to 750": [2.9, 0.295, 1.4, 0.24, 3.1], "750 to 800": [2.7, 0.207, 0.8, 0.17, 1.5], "800 to 850": [1.9, 0.089, 0.2, 0.1, 1.0], "850 to 900": [1.0, 0.026, 0.0, 0.06, 0.6], "900 to 950": [0.3, 0.031, 0.0, 0.03, 0.4]}}, "dielectric_response": {"method": "Perturbation theory in r²SCAN+rVV10 by our DFT code, on a shifted 2×2×2 mesh, with the ions' part from the harmonic modes at Γ. One soft mode can dominate that part in a cell, so these are medians over every cell.", "known_error": "These weren't themselves checked against measurements. In 356 oxide cells both constants were a median 2% above those of a method in VASP, whose static constant erred by about 25% against measured oxides. That one was 1.6 to 1.8 times too high for five of nine films with much La or Zr, and only 0.4 to 0.6 of the four highest measured constants, those of Nb₂O₅, SrTa₂O₆, LaLuO₃ and a bismuth borate.", "electronic_dielectric_constant": 4.34, "static_dielectric_constant": 21.0, "mean_born_charges_e": {"Hf": 5.02, "La": 4.35, "O": -2.5, "Ta": 5.65}}, "run_times": ["r²SCAN+rVV10 relaxation, perturbation theory with a field and Allen–Feldman sums in our DFT code, 6 runs (97 to 103 atoms): 741 to 940 s each on 16 vCPUs (AMD EPYC)."]}